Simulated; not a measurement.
{"formula": "CsRuS2", "space_group": "C2/m", "property": "magnetic ground state among collinear orders", "method": {"name": "r²SCAN+rVV10", "program": "dft", "known_error": "On insulators without a U in our tests, it told rightly whether a magnet has a net moment or is an antiferromagnet in 124 of 135, missed measured ordered moments by 0.4 μB on average, and gave an order to 9 of 22 that really have none. Its competing phases and elements may have used any of our builds. Put on one zero, their energies agreed within 0.13 meV per atom in nine of ten, but about one magnetic run in fifty ended in another state."}, "notes": ["The moments are spins alone, and a site's is that within a sphere whose radius is about 0.4 of its atom's shortest bond."], "caution": "Some of these results are doubtful; see the notes after them.", "values": {"magnetic_order": "antiferromagnetic", "kind_of_order_is_decided_in_this_method": true, "net_moment_μB_per_formula_unit": 0.0, "site_moments_μB": {"Ru": [0.73, -0.73]}, "list_of_orders": [{"order": "the ground state's order (spins opposed in all of the Ru–Ru pairs at 2.70 Å, half at 6.97 Å and all at 7.17 Å)", "energy_meV_per_magnetic_atom": -46}, {"order": "spins opposed in all of the Ru–Ru pairs at 2.70 Å, half at 6.97 Å and none at 7.17 Å", "energy_meV_per_magnetic_atom": -44}, {"order": "parallel spins (0.5 μB on Ru)", "energy_meV_per_magnetic_atom": 0}, {"order": "spins opposed in none of the Ru–Ru pairs at 2.70 Å, all at 6.97 Å and none at 7.17 Å (0.5 μB on Ru)", "energy_meV_per_magnetic_atom": 1.2}]}, "structure": {"cell": {"a": 12.749, "b": 5.409, "c": 7.022, "beta": 115.51}, "sites": [["Cs", "4i", 0.1702, 0, 0.6352], ["Ru", "4g", 0, 0.2501, 0], ["S", "4i", 0.1568, 0, 0.1122], ["S", "4i", 0.4907, 0, 0.7367]], "relaxed_in": "r²SCAN+rVV10", "starting_structure": "a calculated one, made by putting other elements into a structure from the Materials Project or the Crystallography Open Database and relaxing it with the learned potential PET-OMat"}, "ground_state": {"method": "r²SCAN+rVV10", "program": "dft", "energy_above_hull_meV_per_atom": 66}, "notes_on_the_results": {"notes": ["By their coarse meshes of k-points, the list's energies can be several meV off.", "The crystal's relaxation began in space group C2/c with 8 atoms in the primitive cell, and didn't keep that symmetry.", "Spins are opposed in all of the Ru–Ru pairs at 2.70 Å. The spins form alternating (110) layers, 2.4 Å apart.", "This is the lowest state found from 22 collinear starts. The list's distances and energies, per Ru, are from rougher runs with fewer k-points, on one structure from earlier in the search, far from the final one. With the two compared states relaxed and with the full k-points, this state lies 21 meV per Ru below the state without moments. The list leaves out further states, from +3.8 up. In the list, the states at 0 and +1.2 are metals.", "The state without moments gains 38 meV per Ru by a distortion that changes the crystal's symmetry, to which an opposed order led, and the comparison allows for that.", "Calculated moments can open a gap as narrow as this crystal's in one that is really a metal, as r²SCAN's do in TaSe₂, though a real gap may also be wider.", "The ground state leaves out spin–orbit coupling, which is strong on Ru, and can change or remove the moments, and with them the order and any gap."]}}